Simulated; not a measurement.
{"material": "amorphous Zn₀.₇Be₀.₃O₀.₆₁N₀.₂₆ on Ge", "family": "amorphous insulators on silicon, germanium and other cubic channels", "design": {"channel": "Ge", "host": "Zn", "guest": "Be", "share": 0.3, "nitrogen": 0.3}, "what": "one periodic stack of amorphous Zn₀.₇Be₀.₃O₀.₆₁N₀.₂₆ and Ge(001), with two interfaces", "formula": "Be30Zn70Ge88N30O71", "method": "A stack is periodic, with two abrupt interfaces on Ge(001), and has no native oxide, interlayer, hydrogen or fixed charge. The insulator has just enough extra anions to take the electrons of the faces' cut bonds. The insulator was melted and quenched between the faces by the learned potential PET-MAD, with every mass set to 25 u, under restraints that keep the channel whole, its back bonds free of anions, the anions apart and the film unpolarised. Then r²SCAN relaxed it for up to about eight steps at one k-point, with the channel's inner planes held, and lined up the two sides by the potentials at their atoms. The insulator's edges are medians over 6 cells of the glass alone, which PET-MAD quenched and r²SCAN relaxed. They are from PBE0 with 1/ε∞ of exact exchange, in one snapshot of PET-MAD's zero-point and 300 K vibrations. The channel's edges are HSE06's at r²SCAN's lattice, with the valence edge raised as spin–orbit coupling raises r²SCAN's. The code is our DFT code, but for the channel's lattice and spin–orbit shift and the glass's ε∞, which are VASP's.", "check_against_measurements": {"summary": "This method failed its check, against internal photoemission from one group on 12 channels and photoemission from seven groups on silicon. Between channels, a change in the insulator's conduction edge over the channel's valence edge was 0.68 eV off (root mean square), where 0.5 was allowed and predicting no change gives 0.70. A change of insulator was 0.69 eV off for electrons, against 0.64, and 0.87 for holes, against 0.92. Without silica, both were about twice as far off as predicting no change. Against internal photoemission, the conduction edges of insulators other than silica lay 0.5 eV too low on silicon, on average, and 0.5 eV too high on germanium. Barriers for holes were 0.7 eV too high on average, and Al₂O₃'s and HfO₂'s on silicon 0.9 to 2.3 eV too high. Nine of the alloy channels weren't compared, SiGe among them. The channel's gap, which the barrier for electrons subtracts, is unchecked, as are the density, the permittivity and the bonds.", "properties": {}}, "caveats": ["The potential feels no long-range field, and it sets where the ions near the interface end up, and so the interface's dipole. Melting eight pairs again in r²SCAN moved their mean barriers by up to 0.7 eV, and the standard errors leave that out.", "A stack has a gap if r²SCAN gives it over 0.3 eV at its one k-point. The others are averaged in, and the mean is unsound if they are the majority.", "By our own rule, a cell is partly crystallised if its cations' strongest Bragg peak is over half a perfect crystal's. Glassy ones have 0.15 to 0.4 of it, and some lie between.", "The hybrid's gaps of these glasses can miss those of real films by about 2 eV either way. Silica's is 9.9 eV against a measured 8.9 (Afanas'ev and Stesmans, 2000)."], "this_stack": {"electron_barrier_ev": null, "hole_barrier_ev": null, "r2scan_gap_at_one_k_point_ev": 0.017}, "mean_of_all_stacks": {"electron_barrier_ev": null, "hole_barrier_ev": null, "percent_with_a_gap": 40.0}, "partly_crystallised": false, "strongest_bragg_peak_of_the_cations": 0.134, "mean_atom_of_the_channel_faces": {"bonds_to_insulator_anions": 1.938, "bonds_to_insulator_cations": 0.188, "bonds_along_the_face": 0.0, "share_with_under_four_bonds": 0.0}, "largest_force_left_ev_angstrom": 0.092, "quench_ps": 15.3, "structure_from_learned_potential": {"lattice_angstrom": [[11.361, 0.0, 0.0], [0.0, 11.361, 0.0], [0.0, 0.0, 35.964]], "sites_fractional": [["Ge", 0.9862, 0.9708, 0.4017], ["Ge", 0.2715, 0.2577, 0.4027], ["Ge", 0.0218, 0.5123, 0.3877], ["Ge", 0.2251, 0.721, 0.3928], ["Ge", 0.5398, 0.0052, 0.3963], ["Ge", 0.7366, 0.2361, 0.3945], ["Ge", 0.484, 0.4676, 0.3949], ["Ge", 0.7765, 0.7657, 0.3944], ["Ge", 0.1403, 0.3662, 0.3565], ["Ge", 0.3804, 0.1165, 0.3609], ["Ge", 0.1213, 0.8737, 0.3566], ["Ge", 0.3794, 0.6196, 0.3572], ["Ge", 0.6245, 0.3679, 0.3537], ["Ge", 0.8861, 0.12, 0.3597], ["Ge", 0.6388, 0.8715, 0.3538], ["Ge", 0.8797, 0.628, 0.3531], ["Ge", 0.003, 0.249, 0.3183], ["Ge", 0.2519, 0.9997, 0.3187], ["Ge", 0.0013, 0.7533, 0.3148], ["Ge", 0.2546, 0.4985, 0.3163], ["Ge", 0.4949, 0.2437, 0.3167], ["Ge", 0.757, 0.0055, 0.3164], ["Ge", 0.5017, 0.75, 0.3174], ["Ge", 0.75, 0.4999, 0.3166], ["Ge", 0.125, 0.125, 0.2764], ["Ge", 0.375, 0.375, 0.2764], ["Ge", 0.125, 0.625, 0.2764], ["Ge", 0.375, 0.875, 0.2764], ["Ge", 0.625, 0.125, 0.2764], ["Ge", 0.875, 0.375, 0.2764], ["Ge", 0.625, 0.625, 0.2764], ["Ge", 0.875, 0.875, 0.2764], ["Ge", 0.0, 0.0, 0.2369], ["Ge", 0.25, 0.25, 0.2369], ["Ge", 0.0, 0.5, 0.2369], ["Ge", 0.25, 0.75, 0.2369], ["Ge", 0.5, 0.0, 0.2369], ["Ge", 0.75, 0.25, 0.2369], ["Ge", 0.5, 0.5, 0.2369], ["Ge", 0.75, 0.75, 0.2369], ["Ge", 0.125, 0.375, 0.1974], ["Ge", 0.375, 0.125, 0.1974], ["Ge", 0.125, 0.875, 0.1974], ["Ge", 0.375, 0.625, 0.1974], ["Ge", 0.625, 0.375, 0.1974], ["Ge", 0.875, 0.125, 0.1974], ["Ge", 0.625, 0.875, 0.1974], ["Ge", 0.875, 0.625, 0.1974], ["Ge", 0.0, 0.25, 0.1579], ["Ge", 0.25, 0.0, 0.1579], ["Ge", 0.0, 0.75, 0.1579], ["Ge", 0.25, 0.5, 0.1579], ["Ge", 0.5, 0.25, 0.1579], ["Ge", 0.75, 0.0, 0.1579], ["Ge", 0.5, 0.75, 0.1579], ["Ge", 0.75, 0.5, 0.1579], ["Ge", 0.125, 0.125, 0.1185], ["Ge", 0.375, 0.375, 0.1185], ["Ge", 0.125, 0.625, 0.1185], ["Ge", 0.375, 0.875, 0.1185], ["Ge", 0.625, 0.125, 0.1185], ["Ge", 0.875, 0.375, 0.1185], ["Ge", 0.625, 0.625, 0.1185], ["Ge", 0.875, 0.875, 0.1185], ["Ge", 0.0044, 0.9981, 0.0776], ["Ge", 0.2543, 0.2462, 0.0777], ["Ge", 0.9964, 0.5071, 0.0808], ["Ge", 0.2518, 0.7514, 0.0765], ["Ge", 0.4968, 0.0031, 0.0783], ["Ge", 0.7486, 0.2529, 0.0805], ["Ge", 0.4984, 0.5042, 0.0772], ["Ge", 0.7458, 0.7547, 0.0772], ["Ge", 0.1266, 0.3837, 0.0452], ["Ge", 0.3748, 0.1199, 0.0349], ["Ge", 0.1354, 0.8835, 0.035], ["Ge", 0.3825, 0.6334, 0.0352], ["Ge", 0.6318, 0.3814, 0.0404], ["Ge", 0.8723, 0.1256, 0.043], ["Ge", 0.6232, 0.8857, 0.038], ["Ge", 0.8822, 0.6362, 0.0398], ["Ge", 0.9881, 0.2721, 0.009], ["Ge", 0.2789, 0.9766, 0.9881], ["Ge", 0.0202, 0.7439, 0.9967], ["Ge", 0.2298, 0.5145, 0.0021], ["Ge", 0.5338, 0.2295, 0.0028], ["Ge", 0.7458, 0.0175, 0.9994], ["Ge", 0.4879, 0.7846, 0.9933], ["Ge", 0.779, 0.4912, 0.0016], ["N", 0.4145, 0.8747, 0.709], ["N", 0.5746, 0.6372, 0.7125], ["Zn", 0.785, 0.253, 0.6095], ["Zn", 0.9041, 0.1625, 0.6719], ["Zn", 0.0709, 0.8206, 0.909], ["O", 0.2148, 0.5399, 0.6362], ["O", 0.6239, 0.1496, 0.8846], ["O", 0.0588, 0.0275, 0.4402], ["N", 0.64, 0.1261, 0.9836], ["O", 0.3027, 0.8701, 0.614], ["O", 0.3823, 0.3648, 0.4148], ["O", 0.2617, 0.6145, 0.5109], ["Zn", 0.0483, 0.7602, 0.5351], ["Zn", 0.2355, 0.4386, 0.8077], ["N", 0.0696, 0.5677, 0.6964], ["Zn", 0.2668, 0.322, 0.8679], ["O", 0.4431, 0.3722, 0.8824], ["O", 0.1303, 0.6322, 0.9834], ["Zn", 0.5264, 0.7548, 0.8266], ["Be", 0.1413, 0.8393, 0.7689], ["O", 0.0023, 0.8522, 0.8566], ["Zn", 0.1707, 0.8043, 0.5925], ["O", 0.1987, 0.4911, 0.8605], ["Be", 0.2753, 0.6872, 0.7922], ["Be", 0.5922, 0.2291, 0.523], ["O", 0.889, 0.3187, 0.5739], ["O", 0.9954, 0.4304, 0.8995], ["Zn", 0.894, 0.811, 0.4689], ["N", 0.2196, 0.0526, 0.6783], ["N", 0.075, 0.6656, 0.5825], ["O", 0.1855, 0.5693, 0.7817], ["O", 0.9272, 0.4312, 0.4147], ["Zn", 0.2067, 0.5924, 0.9306], ["Be", 0.1962, 0.5933, 0.6769], ["N", 0.9595, 0.7928, 0.9518], ["O", 0.7392, 0.6146, 0.611], ["O", 0.3143, 0.1465, 0.5437], ["Zn", 0.1665, 0.6756, 0.4705], ["Be", 0.1093, 0.1194, 0.9373], ["O", 0.2097, 0.8984, 0.8825], ["O", 0.6524, 0.3639, 0.5172], ["O", 0.0932, 0.1272, 0.5077], ["Be", 0.8679, 0.3766, 0.4472], ["Zn", 0.3649, 0.8987, 0.4524], ["O", 0.1264, 0.9125, 0.5457], ["Zn", 0.5091, 0.2236, 0.7402], ["Zn", 0.2409, 0.0735, 0.8816], ["O", 0.2979, 0.6669, 0.6929], ["Be", 0.0011, 0.3823, 0.5856], ["Zn", 0.3296, 0.0601, 0.7175], ["O", 0.5926, 0.7277, 0.9622], ["Be", 0.907, 0.0784, 0.752], ["Zn", 0.3169, 0.9121, 0.6642], ["Zn", 0.221, 0.1498, 0.635], ["Zn", 0.6041, 0.3616, 0.4648], ["Zn", 0.1658, 0.2216, 0.5568], ["Zn", 0.976, 0.4431, 0.6744], ["O", 0.5563, 0.5934, 0.8553], ["O", 0.1265, 0.6093, 0.4129], ["Zn", 0.656, 0.4825, 0.6287], ["O", 0.0909, 0.146, 0.5984], ["O", 0.5037, 0.2313, 0.484], ["Be", 0.7169, 0.0569, 0.8774], ["Be", 0.0504, 0.0231, 0.5353], ["Zn", 0.7314, 0.2888, 0.864], ["N", 0.2543, 0.4503, 0.9559], ["Zn", 0.318, 0.4181, 0.6238], ["Zn", 0.4488, 0.6073, 0.677], ["O", 0.9929, 0.5705, 0.8328], ["N", 0.8595, 0.1057, 0.6237], ["Zn", 0.9003, 0.6033, 0.5886], ["O", 0.5004, 0.7457, 0.6112], ["Zn", 0.6304, 0.8381, 0.4708], ["O", 0.028, 0.7372, 0.7797], ["Be", 0.4651, 0.6568, 0.8901], ["N", 0.7419, 0.5404, 0.7829], ["Zn", 0.3486, 0.1431, 0.8021], ["N", 0.6236, 0.3318, 0.731], ["Zn", 0.1306, 0.3444, 0.9362], ["N", 0.3738, 0.8638, 0.9669], ["Zn", 0.5241, 0.4166, 0.5508], ["O", 0.7888, 0.0657, 0.8403], ["O", 0.696, 0.7051, 0.4325], ["O", 0.5595, 0.5044, 0.4374], ["O", 0.3913, 0.8336, 0.5478], ["Zn", 0.7317, 0.3158, 0.6902], ["Zn", 0.4575, 0.9566, 0.864], ["O", 0.9868, 0.0463, 0.9207], ["Zn", 0.0173, 0.2767, 0.8686], ["Be", 0.5935, 0.6318, 0.4504], ["O", 0.2254, 0.2086, 0.4478], ["Zn", 0.0154, 0.7053, 0.7206], ["N", 0.5217, 0.9502, 0.4441], ["O", 0.788, 0.2727, 0.9179], ["O", 0.0644, 0.8729, 0.7311], ["N", 0.2503, 0.2779, 0.8119], ["Be", 0.3166, 0.7726, 0.7213], ["Zn", 0.7921, 0.0125, 0.5266], ["O", 0.1424, 0.9302, 0.8034], ["Be", 0.1005, 0.5623, 0.6144], ["Be", 0.087, 0.647, 0.807], ["O", 0.0333, 0.155, 0.7463], ["Zn", 0.5019, 0.9347, 0.7581], ["Zn", 0.4854, 0.6539, 0.7552], ["Zn", 0.6635, 0.7524, 0.6278], ["O", 0.6365, 0.1245, 0.4122], ["O", 0.5379, 0.6983, 0.4824], ["O", 0.9126, 0.9586, 0.7805], ["Be", 0.3915, 0.2128, 0.572], ["Be", 0.1576, 0.0821, 0.4647], ["Zn", 0.3483, 0.1728, 0.4879], ["Zn", 0.6673, 0.821, 0.8948], ["Zn", 0.6535, 0.4996, 0.7367], ["N", 0.7488, 0.5467, 0.955], ["N", 0.0513, 0.222, 0.9664], ["O", 0.9925, 0.4756, 0.6184], ["O", 0.7518, 0.3057, 0.439], ["O", 0.8798, 0.3002, 0.8359], ["Be", 0.2199, 0.6362, 0.8664], ["O", 0.261, 0.7789, 0.7595], ["N", 0.3488, 0.2555, 0.6148], ["O", 0.8876, 0.0351, 0.7089], ["Zn", 0.5117, 0.2717, 0.6272], ["Zn", 0.4073, 0.4112, 0.9366], ["Zn", 0.8107, 0.8877, 0.7014], ["O", 0.4726, 0.5208, 0.6313], ["Zn", 0.5935, 0.0858, 0.4697], ["O", 0.0982, 0.6499, 0.8941], ["N", 0.6636, 0.3211, 0.6394], ["N", 0.0075, 0.7032, 0.488], ["N", 0.3863, 0.0928, 0.8521], ["Be", 0.962, 0.0992, 0.5922], ["Zn", 0.3433, 0.8305, 0.9133], ["Be", 0.025, 0.994, 0.8058], ["Be", 0.5446, 0.4703, 0.8855], ["Be", 0.0605, 0.5244, 0.8725], ["Zn", 0.091, 0.4965, 0.7441], ["N", 0.1537, 0.2173, 0.896], ["N", 0.6945, 0.8699, 0.6632], ["O", 0.5061, 0.2959, 0.9586], ["O", 0.1169, 0.3877, 0.5609], ["Zn", 0.868, 0.9432, 0.9493], ["N", 0.5113, 0.5771, 0.5572], ["O", 0.7687, 0.8734, 0.4989], ["Zn", 0.8334, 0.4401, 0.9202], ["O", 0.8296, 0.1719, 0.7748], ["O", 0.6898, 0.4525, 0.8788], ["Zn", 0.6262, 0.4763, 0.817], ["Zn", 0.0121, 0.2622, 0.4977], ["Zn", 0.1072, 0.2214, 0.7914], ["O", 0.8883, 0.3827, 0.9901], ["Zn", 0.9467, 0.5521, 0.4952], ["Zn", 0.8899, 0.4589, 0.8029], ["Be", 0.8756, 0.1673, 0.8175], ["Be", 0.4075, 0.8228, 0.5901], ["Zn", 0.0821, 0.0257, 0.7089], ["Be", 0.4863, 0.6156, 0.5993], ["N", 0.7733, 0.6911, 0.8844], ["Zn", 0.8425, 0.6795, 0.9347], ["Be", 0.1491, 0.8518, 0.8413], ["O", 0.4107, 0.6566, 0.7985], ["Zn", 0.7575, 0.9929, 0.6375], ["Zn", 0.1689, 0.5413, 0.5461], ["N", 0.8781, 0.865, 0.418], ["O", 0.2171, 0.0415, 0.9487], ["O", 0.8527, 0.7727, 0.7364], ["Zn", 0.5637, 0.8123, 0.6936], ["O", 0.2714, 0.7691, 0.4378], ["O", 0.5163, 0.2536, 0.5616], ["O", 0.1957, 0.7177, 0.8305], ["N", 0.5035, 0.8096, 0.8802], ["Zn", 0.9129, 0.1957, 0.9377], ["Zn", 0.7305, 0.7075, 0.7698], ["O", 0.3265, 0.6629, 0.8951], ["O", 0.5185, 0.5549, 0.9211], ["O", 0.0053, 0.1131, 0.826], ["O", 0.6092, 0.3059, 0.8205], ["Zn", 0.2917, 0.9606, 0.5325], ["O", 0.9313, 0.0404, 0.5539], ["N", 0.4301, 0.0941, 0.7572], ["O", 0.8284, 0.5684, 0.54], ["N", 0.6235, 0.8433, 0.7869], ["Be", 0.9616, 0.278, 0.7386], ["Be", 0.6886, 0.5879, 0.8726], ["Zn", 0.7472, 0.9499, 0.8024], ["Zn", 0.672, 0.605, 0.5473], ["Zn", 0.4203, 0.6789, 0.5211], ["Be", 0.9521, 0.8403, 0.761], ["O", 0.0028, 0.3746, 0.7676], ["Zn", 0.8138, 0.3827, 0.5306], ["N", 0.9216, 0.3892, 0.4884], ["Zn", 0.6381, 0.1999, 0.9354], ["O", 0.6714, 0.118, 0.5158], ["Be", 0.6161, 0.6039, 0.9473], ["O", 0.7632, 0.9593, 0.9032], ["Zn", 0.9297, 0.9995, 0.8715], ["O", 0.2752, 0.011, 0.48], ["Zn", 0.699, 0.2712, 0.7759], ["Zn", 0.4936, 0.2253, 0.8574], ["N", 0.9034, 0.31, 0.6972], ["Zn", 0.9122, 0.707, 0.8556]]}, "structure_after_r2scan": {"lattice_angstrom": [[11.361, 0.0, 0.0], [0.0, 11.361, 0.0], [0.0, 0.0, 35.964]], "sites_fractional": [["Ge", 0.9786, 0.9741, 0.4005], ["Ge", 0.2665, 0.2602, 0.4016], ["Ge", 0.0155, 0.5113, 0.3874], ["Ge", 0.2192, 0.7211, 0.3923], ["Ge", 0.5311, 0.0034, 0.396], ["Ge", 0.7259, 0.2343, 0.394], ["Ge", 0.4777, 0.4694, 0.3938], ["Ge", 0.7692, 0.7686, 0.3929], ["Ge", 0.1356, 0.3676, 0.356], ["Ge", 0.3749, 0.116, 0.3608], ["Ge", 0.1161, 0.874, 0.3565], ["Ge", 0.3746, 0.6215, 0.3569], ["Ge", 0.6192, 0.3689, 0.3533], ["Ge", 0.8804, 0.1238, 0.3598], ["Ge", 0.6325, 0.8741, 0.3528], ["Ge", 0.8748, 0.6279, 0.3532], ["Ge", 0.0007, 0.2485, 0.3176], ["Ge", 0.2489, 0.9977, 0.318], ["Ge", 0.9986, 0.7515, 0.3147], ["Ge", 0.2523, 0.4975, 0.3159], ["Ge", 0.4924, 0.242, 0.3164], ["Ge", 0.7557, 0.0057, 0.3162], ["Ge", 0.4995, 0.7493, 0.3166], ["Ge", 0.7482, 0.4987, 0.3161], ["Ge", 0.125, 0.125, 0.2764], ["Ge", 0.375, 0.375, 0.2764], ["Ge", 0.125, 0.625, 0.2764], ["Ge", 0.375, 0.875, 0.2764], ["Ge", 0.625, 0.125, 0.2764], ["Ge", 0.875, 0.375, 0.2764], ["Ge", 0.625, 0.625, 0.2764], ["Ge", 0.875, 0.875, 0.2764], ["Ge", 0.0, 0.0, 0.2369], ["Ge", 0.25, 0.25, 0.2369], ["Ge", 0.0, 0.5, 0.2369], ["Ge", 0.25, 0.75, 0.2369], ["Ge", 0.5, 0.0, 0.2369], ["Ge", 0.75, 0.25, 0.2369], ["Ge", 0.5, 0.5, 0.2369], ["Ge", 0.75, 0.75, 0.2369], ["Ge", 0.125, 0.375, 0.1974], ["Ge", 0.375, 0.125, 0.1974], ["Ge", 0.125, 0.875, 0.1974], ["Ge", 0.375, 0.625, 0.1974], ["Ge", 0.625, 0.375, 0.1974], ["Ge", 0.875, 0.125, 0.1974], ["Ge", 0.625, 0.875, 0.1974], ["Ge", 0.875, 0.625, 0.1974], ["Ge", 0.0, 0.25, 0.1579], ["Ge", 0.25, 0.0, 0.1579], ["Ge", 0.0, 0.75, 0.1579], ["Ge", 0.25, 0.5, 0.1579], ["Ge", 0.5, 0.25, 0.1579], ["Ge", 0.75, 0.0, 0.1579], ["Ge", 0.5, 0.75, 0.1579], ["Ge", 0.75, 0.5, 0.1579], ["Ge", 0.125, 0.125, 0.1185], ["Ge", 0.375, 0.375, 0.1185], ["Ge", 0.125, 0.625, 0.1185], ["Ge", 0.375, 0.875, 0.1185], ["Ge", 0.625, 0.125, 0.1185], ["Ge", 0.875, 0.375, 0.1185], ["Ge", 0.625, 0.625, 0.1185], ["Ge", 0.875, 0.875, 0.1185], ["Ge", 0.0034, 0.998, 0.0783], ["Ge", 0.2516, 0.2477, 0.078], ["Ge", 0.9951, 0.5075, 0.0808], ["Ge", 0.2518, 0.7483, 0.0771], ["Ge", 0.4945, 0.0045, 0.0784], ["Ge", 0.747, 0.2537, 0.0809], ["Ge", 0.4972, 0.5044, 0.0775], ["Ge", 0.7453, 0.7537, 0.0775], ["Ge", 0.1222, 0.3826, 0.0444], ["Ge", 0.37, 0.1207, 0.0346], ["Ge", 0.1289, 0.8746, 0.0366], ["Ge", 0.3797, 0.6307, 0.0342], ["Ge", 0.6288, 0.3801, 0.0405], ["Ge", 0.8684, 0.1232, 0.0436], ["Ge", 0.6212, 0.8856, 0.0387], ["Ge", 0.8766, 0.6307, 0.0388], ["Ge", 0.9832, 0.269, 0.0091], ["Ge", 0.2715, 0.9658, 0.992], ["Ge", 0.0137, 0.7392, 0.9963], ["Ge", 0.2237, 0.5138, 0.0012], ["Ge", 0.5289, 0.2312, 0.003], ["Ge", 0.7395, 0.0187, 1.0], ["Ge", 0.4862, 0.7842, 0.9935], ["Ge", 0.7748, 0.4846, 0.0005], ["N", 0.3911, 0.884, 0.7071], ["N", 0.5553, 0.6453, 0.7098], ["Zn", 0.7628, 0.2566, 0.607], ["Zn", 0.8851, 0.1686, 0.6695], ["Zn", 0.059, 0.822, 0.9084], ["O", 0.1948, 0.5469, 0.6327], ["O", 0.6053, 0.1518, 0.8849], ["O", 0.0458, 0.0264, 0.4406], ["N", 0.6379, 0.1312, 0.9838], ["O", 0.2836, 0.8758, 0.6124], ["O", 0.3774, 0.3663, 0.414], ["O", 0.2442, 0.6163, 0.5085], ["Zn", 0.0289, 0.7672, 0.5333], ["Zn", 0.2071, 0.443, 0.8041], ["N", 0.048, 0.5793, 0.6915], ["Zn", 0.2572, 0.3389, 0.8653], ["O", 0.4268, 0.3773, 0.8815], ["O", 0.1254, 0.6304, 0.9822], ["Zn", 0.5084, 0.7661, 0.8258], ["Be", 0.1228, 0.8442, 0.7668], ["O", 0.9865, 0.8561, 0.8557], ["Zn", 0.1531, 0.8071, 0.5907], ["O", 0.1802, 0.4985, 0.8568], ["Be", 0.2594, 0.694, 0.7904], ["Be", 0.574, 0.2327, 0.5221], ["O", 0.8683, 0.3217, 0.5714], ["O", 0.9676, 0.4416, 0.8929], ["Zn", 0.8827, 0.8216, 0.4674], ["N", 0.1964, 0.0619, 0.6776], ["N", 0.0545, 0.6716, 0.5798], ["O", 0.1687, 0.5774, 0.7789], ["O", 0.9195, 0.4282, 0.4135], ["Zn", 0.1864, 0.5797, 0.9276], ["Be", 0.1767, 0.6027, 0.6729], ["N", 0.9503, 0.7898, 0.9518], ["O", 0.7303, 0.6186, 0.6156], ["O", 0.2993, 0.1497, 0.5428], ["Zn", 0.1497, 0.68, 0.4684], ["Be", 0.0776, 0.0812, 0.9477], ["O", 0.1952, 0.9042, 0.8811], ["O", 0.6316, 0.3677, 0.5157], ["O", 0.079, 0.1361, 0.5062], ["Be", 0.8552, 0.3787, 0.4462], ["Zn", 0.3495, 0.9054, 0.4516], ["O", 0.1098, 0.9192, 0.5438], ["Zn", 0.4931, 0.2323, 0.7387], ["Zn", 0.2142, 0.0806, 0.8783], ["O", 0.2769, 0.6752, 0.69], ["Be", 0.9813, 0.3844, 0.5826], ["Zn", 0.309, 0.0699, 0.7163], ["O", 0.5886, 0.7306, 0.9608], ["Be", 0.8831, 0.0818, 0.7511], ["Zn", 0.2945, 0.9217, 0.6626], ["Zn", 0.2001, 0.1604, 0.6346], ["Zn", 0.5888, 0.36, 0.4631], ["Zn", 0.152, 0.2258, 0.5561], ["Zn", 0.9543, 0.4536, 0.6704], ["O", 0.5377, 0.5962, 0.8541], ["O", 0.1189, 0.6107, 0.4123], ["Zn", 0.6418, 0.4869, 0.6278], ["O", 0.0709, 0.1585, 0.5977], ["O", 0.4879, 0.2317, 0.4827], ["Be", 0.6989, 0.058, 0.8791], ["Be", 0.0355, 0.03, 0.5329], ["Zn", 0.7137, 0.2911, 0.8616], ["N", 0.2462, 0.4451, 0.9552], ["Zn", 0.3006, 0.4257, 0.6214], ["Zn", 0.4289, 0.616, 0.6747], ["O", 0.9748, 0.5806, 0.8297], ["N", 0.8403, 0.1106, 0.6214], ["Zn", 0.8736, 0.6075, 0.5852], ["O", 0.4821, 0.7482, 0.6106], ["Zn", 0.6219, 0.8403, 0.4697], ["O", 0.0116, 0.7428, 0.7765], ["Be", 0.4482, 0.6612, 0.8887], ["N", 0.7201, 0.5511, 0.7821], ["Zn", 0.3308, 0.1497, 0.801], ["N", 0.6105, 0.3396, 0.7308], ["Zn", 0.1507, 0.313, 0.9381], ["N", 0.3693, 0.8621, 0.9681], ["Zn", 0.506, 0.4187, 0.5509], ["O", 0.7747, 0.0674, 0.8433], ["O", 0.6867, 0.7098, 0.4313], ["O", 0.5517, 0.5076, 0.4365], ["O", 0.3751, 0.8359, 0.5467], ["Zn", 0.7151, 0.3233, 0.6892], ["Zn", 0.4367, 0.9604, 0.8637], ["O", 0.9716, 0.0397, 0.9221], ["Zn", 0.9985, 0.294, 0.8663], ["Be", 0.5938, 0.6301, 0.4505], ["O", 0.2138, 0.2122, 0.4459], ["Zn", 0.9957, 0.7178, 0.7155], ["N", 0.5101, 0.9474, 0.4438], ["O", 0.7822, 0.2708, 0.914], ["O", 0.0465, 0.8801, 0.7284], ["N", 0.228, 0.2831, 0.8087], ["Be", 0.2954, 0.7792, 0.7191], ["Zn", 0.7781, 0.0217, 0.5258], ["O", 0.1251, 0.9344, 0.8018], ["Be", 0.0785, 0.5679, 0.6115], ["Be", 0.069, 0.6551, 0.8047], ["O", 0.0026, 0.1667, 0.7458], ["Zn", 0.4833, 0.9433, 0.7564], ["Zn", 0.4708, 0.6652, 0.7534], ["Zn", 0.647, 0.7547, 0.6278], ["O", 0.6267, 0.123, 0.4121], ["O", 0.5526, 0.6869, 0.4875], ["O", 0.8978, 0.9602, 0.7789], ["Be", 0.3761, 0.2156, 0.5714], ["Be", 0.1427, 0.0881, 0.4641], ["Zn", 0.3325, 0.1764, 0.4871], ["Zn", 0.6489, 0.822, 0.897], ["Zn", 0.6348, 0.5096, 0.7353], ["N", 0.7377, 0.5426, 0.9548], ["N", 0.0461, 0.2094, 0.9669], ["O", 0.9727, 0.4799, 0.6144], ["O", 0.74, 0.3067, 0.438], ["O", 0.8588, 0.302, 0.8309], ["Be", 0.2038, 0.6421, 0.8646], ["O", 0.2429, 0.785, 0.7576], ["N", 0.3296, 0.2618, 0.6134], ["O", 0.8653, 0.0424, 0.7075], ["Zn", 0.4912, 0.2814, 0.6271], ["Zn", 0.4037, 0.416, 0.9369], ["Zn", 0.7862, 0.8943, 0.7002], ["O", 0.4539, 0.5236, 0.6304], ["Zn", 0.5779, 0.0857, 0.4694], ["O", 0.0828, 0.6527, 0.8925], ["N", 0.6446, 0.3248, 0.6385], ["N", 0.9919, 0.7088, 0.4859], ["N", 0.3659, 0.097, 0.8506], ["Be", 0.9443, 0.1077, 0.5904], ["Zn", 0.3276, 0.832, 0.9142], ["Be", 0.0053, 0.9932, 0.8054], ["Be", 0.5283, 0.4758, 0.8838], ["Be", 0.0396, 0.533, 0.8691], ["Zn", 0.0696, 0.5157, 0.7406], ["N", 0.143, 0.2325, 0.8897], ["N", 0.6699, 0.8799, 0.6617], ["O", 0.5024, 0.2998, 0.9589], ["O", 0.0953, 0.3906, 0.5569], ["Zn", 0.852, 0.9369, 0.9499], ["N", 0.4911, 0.578, 0.5567], ["O", 0.7575, 0.881, 0.4981], ["Zn", 0.8144, 0.4437, 0.9165], ["O", 0.7869, 0.1464, 0.7769], ["O", 0.672, 0.4549, 0.8773], ["Zn", 0.6052, 0.4808, 0.8154], ["Zn", 0.9973, 0.2745, 0.499], ["Zn", 0.082, 0.2208, 0.7917], ["O", 0.8817, 0.374, 0.9885], ["Zn", 0.9241, 0.5613, 0.4939], ["Zn", 0.8701, 0.4687, 0.8003], ["Be", 0.8535, 0.1636, 0.8181], ["Be", 0.3899, 0.8254, 0.5894], ["Zn", 0.0562, 0.0354, 0.7074], ["Be", 0.4701, 0.6179, 0.5985], ["N", 0.7563, 0.6923, 0.8849], ["Zn", 0.8317, 0.6774, 0.9345], ["Be", 0.1331, 0.8568, 0.84], ["O", 0.3956, 0.6675, 0.797], ["Zn", 0.7374, 0.9988, 0.6355], ["Zn", 0.1464, 0.546, 0.5433], ["N", 0.8667, 0.8712, 0.4162], ["O", 0.1895, 0.013, 0.9535], ["O", 0.8331, 0.7786, 0.7342], ["Zn", 0.5397, 0.8222, 0.6915], ["O", 0.2635, 0.77, 0.4373], ["O", 0.5006, 0.2552, 0.5608], ["O", 0.1788, 0.7237, 0.8287], ["N", 0.486, 0.8137, 0.8799], ["Zn", 0.9108, 0.2055, 0.9352], ["Zn", 0.7112, 0.72, 0.7701], ["O", 0.3097, 0.6642, 0.8941], ["O", 0.5069, 0.5595, 0.9203], ["O", 0.9858, 0.1142, 0.8246], ["O", 0.5878, 0.3104, 0.8194], ["Zn", 0.2752, 0.9646, 0.5319], ["O", 0.9177, 0.0479, 0.5521], ["N", 0.4119, 0.1032, 0.7556], ["O", 0.7993, 0.5777, 0.537], ["N", 0.605, 0.8566, 0.7853], ["Be", 0.9524, 0.2938, 0.7341], ["Be", 0.671, 0.5913, 0.8713], ["Zn", 0.7258, 0.975, 0.7981], ["Zn", 0.6387, 0.6192, 0.532], ["Zn", 0.3984, 0.6785, 0.5221], ["Be", 0.9331, 0.844, 0.7588], ["O", 0.9822, 0.3905, 0.7635], ["Zn", 0.7916, 0.3918, 0.5292], ["N", 0.9025, 0.3978, 0.4877], ["Zn", 0.634, 0.2029, 0.9351], ["O", 0.6525, 0.1206, 0.5156], ["Be", 0.6072, 0.6041, 0.9466], ["O", 0.745, 0.9606, 0.9053], ["Zn", 0.9101, 0.9982, 0.8726], ["O", 0.26, 0.0157, 0.4793], ["Zn", 0.6827, 0.2743, 0.7759], ["Zn", 0.4759, 0.2268, 0.8577], ["N", 0.8882, 0.3181, 0.6936], ["Zn", 0.8927, 0.7126, 0.8549]]}, "definitions": "The barrier for holes is the channel's valence edge less the insulator's, and that for electrons is the insulator's conduction edge less the channel's. By our own rule, the glass's valence edge passes over one filled level for every 20 anions, which in oxides usually puts it 0.2 to 0.7 eV under the highest, and with nitrogen can put it further. Its conduction edge passes over up to as many empty levels that are spread over fewer than ten atoms.", "notes_on_the_results": {"why_null": "Most of this design's stacks have no gap, so charge can cross their interfaces and pin the line-up. The mean barriers are left null, as are those of each stack with no gap."}, "run_times": ["r²SCAN and HSE06 on the channel's crystal in our DFT code (8 atoms): 44 s on 16 vCPUs (Intel Xeon).", "melt, quench and vibrations of the glass with PET-MAD, 6 runs (155 atoms): 3,499 to 4,395 s each on 4 vCPUs (AMD EPYC, Intel Xeon).", "r²SCAN relaxation of the glass in our DFT code, 6 runs (155 atoms): 260 to 1,601 s each on 16 vCPUs (AMD EPYC, Intel Xeon).", "levels of the glass in our DFT code, once with HSE06 and twice with dielectric-dependent PBE0, 6 runs (155 atoms): 581 to 1,586 s each on 16 vCPUs (AMD EPYC, Intel Xeon).", "melt and quench of the insulator on the channel with PET-MAD, 10 runs (289 atoms): 755 to 1,729 s each on 16 vCPUs (AMD EPYC, Intel Xeon).", "r²SCAN relaxation of the stack in our DFT code, 10 runs (289 atoms): 362 to 996 s each on 16 vCPUs (AMD EPYC, Intel Xeon)."]}